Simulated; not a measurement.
{"reaction": "InH2(NMe2) → InH(NMe2) + H", "what": "Loss of H from (dimethylamido)dihydridoindium as a radical, in the gas", "ligands": {"NMe2": "dimethylamido"}, "about": "Each species is calculated as one uncharged molecule in vacuum, in its lowest form found, whatever its form in a real solid, liquid or vapour. Molecules are chosen to fill series, and some have never been made.", "series": ["Loss of H from MH2(NMe2) as a radical, in the gas", "Loss of X from In(NMe2)X2 as a radical, in the gas", "Loss of H from InH2Z as a radical, in the gas", "Loss of H from InHₙ(NMe2)₃₋ₙ as a radical, in the gas"], "method": {"program": "The DFT code, in Gaussian basis sets, with all electrons and scalar relativity (X2C).", "structures": "Shapes, conformers and spins were searched with the learned potential OrbMol-v2. The lowest few of each spin were then relaxed in PBE0-D3(BJ), which also gave the harmonic vibrations. That used x2c-TZVPPall on C and H, and the energies' basis on other atoms.", "energies": "Single points on those structures, each with a search for lower electronic states, in x2c-TZVPPall (quadruple zeta from K on) with added diffuse functions, and with no counterpoise correction. Open shells are unrestricted, and so is a singlet where that lowers it. Each species has the spin that is lowest in ωB97M-V, which is the main method. ωB97M(2) is a double hybrid.", "CCSD(T)": "On restricted Hartree–Fock orbitals, in x2c-TZVPPall, plus MP2's change on going to x2c-QZVPPall with added diffuse functions. Hf to Hg instead have cc-pwCVTZ-PP and cc-pwCVQZ-PP, with core potentials. The valence is correlated, with any shells just under it, and the rest is frozen. It isn't extrapolated to a complete basis.", "thermal_terms": "An ideal gas at 1 bar, of rigid rotors with PBE0-D3(BJ)'s unscaled harmonic vibrations. The entropy of modes under about 100 cm⁻¹ is damped by Grimme's formula. Only one conformer counts, so entropies and free energies of floppy molecules are rough. All the methods share these terms, and the spin–orbit shift.", "charges_and_bond_orders": "Intrinsic charges and spin populations come from the DFT code's own form of intrinsic atomic orbitals, and bond orders are Wiberg–Mayer indices in similar orbitals.", "spin_orbit_coupling": "Its shift is that of self-consistent two-component PBE0, in a triple-zeta basis with spin–orbit core potentials on heavy atoms. A light degenerate radical has its first-order lowering instead, and a free F, Cl or Br atom has its hydride's shift plus that lowering (an atom's from the DFT code's built-in PBE atom)."}, "check_against_measurements": "This reaction counts as unchecked, as the check had too few cases like it. On 36 measured main-group bond enthalpies (nearly all to H, halogens or alkyls, and none of them to Ga or In), ωB97M-V is off by a mean of 10 kJ/mol (3.1%), and passes the marks that were set beforehand.", "check_of_the_search": "Of 139 random reactions that were searched again, with 2.5 times the effort and other random starts, 0 of 263 species and 2 of 32 saddles came out over 4 kJ/mol lower. The largest fall in a barrier was 41 kJ/mol (13%). The reaction enthalpies moved by a mean of 0.1 kJ/mol (0.04%). That leaves out 1 whose repeat hadn't ended.", "products_less_reactants": {"enthalpy_at_298_K_kJ_per_mol": {"ωB97M-V": 306.9, "PBE0-D3(BJ)": 290.3, "r²SCAN-D4": 290.5, "ωB97M(2)": 303.4, "CCSD(T)": 304.1}, "agreement": "The 5 values agree on its sign. They span 17 kJ/mol, or 5% of ωB97M-V's.", "its_parts_kJ_per_mol": {"ωB97M-V electronic energy": 321.1, "spin–orbit shift": 0.1, "PBE0-D3(BJ) zero-point energy": -19.7, "heating to 298 K": 5.5}, "PBE0-D3(BJ)_entropy_at_298_K_J_per_mol_K": 124, "ωB97M-V_Gibbs_energy_at_1_bar_kJ_per_mol": {"298 K": 270, "500 K": 245, "700 K": 219}, "D3(BJ)_dispersion's_part_of_PBE0's_value_kJ_per_mol": 0.7}, "the_broken_bond_in_PBE0-D3(BJ)": {"ligand": "H", "distances_Å": {"In–H": 1.713}, "bond_order": 0.93, "relaxed_force_constant_N_per_m": 195, "ligand's_intrinsic_charge_e": -0.17, "ligand's_Bader_charge_e": -0.35, "electronic_energy_to_part_the_unrelaxed_fragments_kJ_per_mol": 305, "their_relaxation_afterwards_kJ_per_mol": {"the rest": -2, "the ligand": 0}}, "ceilings_on_the_rate": {"method": "A rough ceiling, as no path was searched: the equilibrium constant, times the rate at which the two products would rejoin if every collision of hard spheres 5 Å across did so, and at most kT/h. A barrier to rejoining, a change of spin or the need to line up makes the real rate lower, perhaps by powers of ten. It's the forward rate alone, in the high-pressure limit, so a small molecule at a reactor's pressure can be far slower, and a surface far faster. The rates aren't checked against measurements, and an error of 10 kJ/mol changes one 8-fold at 300 °C. The methods share their entropies, whose error can be tenfold too, and isn't in the spread.", "200 °C": {"log10_of_the_rate_per_s": {"ωB97M-V": -16.8, "PBE0-D3(BJ)": -15.0, "r²SCAN-D4": -15.0, "ωB97M(2)": -16.4, "CCSD(T)": -16.5}, "spread_across_methods_in_powers_of_ten": 1.8, "in_ωB97M-V": {"set_by": "the products' parting", "ΔH_kJ_per_mol": 309, "log10_of_the_prefactor_of_exp(−ΔH/RT)_per_s": 17.2}}, "300 °C": {"log10_of_the_rate_per_s": {"ωB97M-V": -10.9, "PBE0-D3(BJ)": -9.4, "r²SCAN-D4": -9.4, "ωB97M(2)": -10.6, "CCSD(T)": -10.7}, "spread_across_methods_in_powers_of_ten": 1.5, "in_ωB97M-V": {"set_by": "the products' parting", "ΔH_kJ_per_mol": 309, "log10_of_the_prefactor_of_exp(−ΔH/RT)_per_s": 17.3}}, "400 °C": {"log10_of_the_rate_per_s": {"ωB97M-V": -6.8, "PBE0-D3(BJ)": -5.5, "r²SCAN-D4": -5.5, "ωB97M(2)": -6.5, "CCSD(T)": -6.6}, "spread_across_methods_in_powers_of_ten": 1.3, "in_ωB97M-V": {"set_by": "the products' parting", "ΔH_kJ_per_mol": 310, "log10_of_the_prefactor_of_exp(−ΔH/RT)_per_s": 17.3}}}, "species": [{"species": "InH2(NMe2)", "name": "(dimethylamido)dihydridoindium", "formula": "C2H8InN", "spin": "singlet", "starts_relaxed": {"by the learned potential": 24, "by DFT, until clearly higher": 1}, "in_PBE0-D3(BJ)": {"bonds_to_the_centre": [{"ligand": "H", "count": 2, "distances_Å": {"In–H": 1.713}, "bond_order": 0.93, "relaxed_force_constant_N_per_m": 195, "ligand's_intrinsic_charge_e": -0.17}, {"ligand": "NMe2", "count": 1, "distances_Å": {"In–N": 2.019}, "bond_order": 0.99, "relaxed_force_constant_N_per_m": 294, "ligand's_intrinsic_charge_e": -0.33}], "angles_degrees": {"H–In–H": [132], "H–In–N": [114]}, "centre's_charge_e": {"intrinsic": 0.67, "Bader": 1.22}, "dipole_moment_D": 0.08, "highest_filled_level_eV": -5.96, "orbital_gap_eV": 4.72, "zero_point_energy_kJ_per_mol": 245.0, "entropy_at_298_K_J_per_mol_K": 339, "strongest_harmonic_infrared_bands_[cm⁻¹,km/mol]": [[518, 86], [1013, 88], [1846, 310], [2962, 267], [2988, 113]], "atoms_Å": "In 0.000 0.000 0.000; H 0.595 0.325 1.573; H -1.587 -0.175 -0.620; C 1.189 -0.495 -2.778; N 1.448 -0.216 -1.391; C 2.854 -0.112 -1.106; H 0.117 -0.569 -2.970; H 1.652 -1.441 -3.097; H 1.592 0.293 -3.434; H 3.390 -1.040 -1.354; H 3.025 0.098 -0.049; H 3.328 0.693 -1.688"}}, {"species": "InH(NMe2)", "name": "(dimethylamido)hydridoindium", "formula": "C2H7InN", "spin": "doublet", "⟨S²⟩_in_ωB97M-V": 0.754, "starts_relaxed": {"by the learned potential": 24, "by DFT, until clearly higher": 1}, "in_PBE0-D3(BJ)": {"bonds_to_the_centre": [{"ligand": "H", "count": 1, "distances_Å": {"In–H": 1.763}, "bond_order": 0.92, "relaxed_force_constant_N_per_m": 151, "ligand's_intrinsic_charge_e": -0.16}, {"ligand": "NMe2", "count": 1, "distances_Å": {"In–N": 2.037}, "bond_order": 0.99, "relaxed_force_constant_N_per_m": 269, "ligand's_intrinsic_charge_e": -0.33}], "angles_degrees": {"H–In–N": [115]}, "centre's_charge_e": {"intrinsic": 0.49, "Bader": 0.85}, "centre's_intrinsic_spin_population": 0.79, "dipole_moment_D": 0.4, "highest_filled_level_eV": -5.64, "orbital_gap_eV": 2.91, "zero_point_energy_kJ_per_mol": 225.2, "entropy_at_298_K_J_per_mol_K": 348, "strongest_harmonic_infrared_bands_[cm⁻¹,km/mol]": [[433, 72], [996, 108], [1605, 229], [2960, 272], [2987, 107]], "atoms_Å": "In 0.000 0.000 0.000; H -0.160 0.926 -1.492; C 2.275 -1.424 1.542; N 1.890 -0.652 0.393; C 2.994 -0.382 -0.489; H 3.040 -0.907 2.143; H 1.418 -1.613 2.192; H 2.699 -2.398 1.258; H 2.673 0.203 -1.355; H 3.451 -1.309 -0.868; H 3.791 0.185 0.016"}}, {"species": "H", "name": "hydrogen atom", "formula": "H", "smiles": "[H]", "spin": "doublet", "⟨S²⟩_in_ωB97M-V": 0.75}], "run_times": ["search over shapes, conformers and spins, with the learned potential OrbMol-v2, 2 runs (11 to 12 atoms): 38 to 51 s each on 4 vCPUs (AMD EPYC).", "PBE0-D3(BJ) relaxations and vibrations, in the DFT code, 3 runs (1 to 12 atoms): 4 to 162 s each on 4 vCPUs (AMD EPYC, Intel Xeon).", "single points in four functionals, with PBE0's charges and bond orders, in the DFT code, 3 runs (1 to 12 atoms): 7 to 110 s each on 4 vCPUs (AMD EPYC, Intel Xeon).", "PBE0 single points without and with spin–orbit coupling, in the DFT code, 3 runs (1 to 12 atoms): 3 to 49 s each on 4 vCPUs (AMD EPYC).", "CCSD(T) in a triple-zeta basis, and MP2 in a quadruple-zeta one, in the DFT code, 2 runs (11 to 12 atoms): 45 to 124 s each on 16 vCPUs (AMD EPYC).", "CCSD(T) in a triple-zeta basis, and MP2 in a quadruple-zeta one, in the DFT code (1 atoms): 2 s on 4 vCPUs (AMD EPYC).", "PBE0-D3(BJ) single points of the two unrelaxed fragments, in the DFT code (11 atoms): 12 s on 4 vCPUs (AMD EPYC)."]}